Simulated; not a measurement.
{"formula": "La2Al4O9", "space_group": "Pbam", "property": "Bader charges", "method": {"name": "r²SCAN, with Bader's analysis of the density", "program": "our DFT code", "known_error": "In our tests on over 100 crystals, our DFT code's and VASP's mean charges of an element differed by 0.01 e in the median, and by about 0.3 e at most, in perchlorates, where our DFT code's match a calculation with all the electrons."}, "notes": ["Sites are numbered by element in the order of the structure's list, and are given only where an element's atoms differ by 0.05 e or more.", "A Bader charge is not an oxidation state: in a salt it's usually smaller, and in an alloy it also counts how the atoms share the space.", "Our own script averages the atoms' charges, and gives any maximum of the density on a bond between two like atoms of a non-metal or metalloid to those atoms.", "The remaining notes are on the crystal's structure and ground state.", "The gap in r²SCAN is typically 20 to 30% too narrow, by our tests."], "values": {"mean_charges_e": {"La": 2.15, "Al": 2.58, "O": -1.62}, "charges_of_unlike_sites_e": {"O1": -1.7, "O2": -1.55, "O3": -1.72, "O4": -1.59}, "mean_basin_volumes_Å3": {"La": 19.3, "Al": 3.4, "O": 14.4}}, "structure": {"cell": {"a": 7.639, "b": 8.395, "c": 5.666}, "sites": [["La", "4g", 0.1489, 0.325, 0], ["Al", "4e", 0, 0, 0.2588], ["Al", "4h", 0.1425, 0.6612, 0.5], ["O", "2d", 0, 0.5, 0.5], ["O", "4g", 0.1533, 0.0514, 0], ["O", "4h", 0.1479, 0.0727, 0.5], ["O", "8i", 0.103, 0.782, 0.2499]], "relaxed_in": "r²SCAN", "starting_structure": "a calculated one from the Materials Project"}, "ground_state": {"method": "r²SCAN", "program": "our DFT code", "energy_above_hull_meV_per_atom": 115, "magnetic_order": "none"}, "run_times": {"this_property": ["Our DFT code, r²SCAN single point with Bader charges (30 atoms, 120 k-points): 14 s on 16 vCPUs (AMD EPYC)."]}}